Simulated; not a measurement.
{"material": "amorphous As₃₂Sb₁₅Te₂₉.₇S₂₃.₃", "family": "chalcogenide glasses", "design": {"Ge": 0, "As": 32, "Sb": 15, "Si": 0, "Ga": 0, "chalcogens": {"Te": 56, "S": 44}}, "nominal_atomic_percent": {"As": 32, "Sb": 15, "Te": 29.68, "S": 23.32}, "method": "One small cell of this glass, which a learned potential quenched from the melt. r²SCAN-D3 in the DFT code relaxed the atoms without spin, in a cell whose volume the potential had set, and HSE06 was run on the result. A gap lies between a cell's highest filled and lowest empty levels at Γ. The gap without tail states leaves about four orbitals per hundred atoms out of each band. The formation energy is from the elements' crystals, with no correction. The quench is many orders of magnitude faster than any real melt's, and the glass has no hydrogen or pores, so a deposited film may be denser or lighter. This composition may crystallise or unmix when it is really melted. In tests r²SCAN-D3 lowered the potential's resting cells by 20 to 75 meV/atom, so the potential's structures are approximate. No glass with Sb and without Ge was compared with measurements. In such selenides this potential has given Sb four Se at 2.72 Å, where measured Ge–Ga–Sb–Se glasses have three at 2.58 Å, so this network may be its artefact.", "check_against_measurements": "None of these values has been checked against measurements.", "atoms_in_the_cell": {"As": 26, "S": 19, "Sb": 12, "Te": 24}, "shows_crystalline_order": false, "formation_energy_ev_per_atom": -0.004, "r2scan_gap_ev": 0.919, "r2scan_gap_without_tail_states_ev": 1.331, "hse06_gap_ev": 1.276, "hse06_gap_without_tail_states_ev": 1.709, "relaxation": {"converged": true, "steps": 22, "energy_change_ev": -1.941, "largest_force_left_ev_per_angstrom": 0.074}, "structure_from_the_learned_potential": {"cubic_cell_side_angstrom": 13.519, "positions_angstrom": {"As": [[4.734, 8.423, 9.077], [11.039, 1.889, 3.963], [2.807, 2.34, 6.419], [12.569, 5.713, 4.192], [12.923, 9.534, 4.642], [4.89, 6.41, 7.555], [0.367, 3.581, 3.992], [9.808, 10.773, 0.003], [2.063, 5.623, 7.998], [12.34, 5.882, 1.714], [8.385, 12.954, 11.148], [1.374, 2.013, 9.57], [0.705, 11.984, 2.434], [0.229, 11.303, 8.225], [6.059, 5.412, 1.038], [0.569, 13.285, 12.671], [1.117, 8.991, 7.789], [2.33, 8.544, 9.968], [0.45, 2.14, 7.278], [8.58, 10.5, 11.356], [7.254, 5.38, 7.648], [9.77, 8.365, 0.775], [3.165, 3.458, 8.611], [2.725, 0.023, 8.846], [5.321, 6.058, 12.249], [5.654, 11.884, 9.535]], "S": [[12.156, 3.628, 11.919], [2.174, 1.255, 13.178], [4.439, 0.124, 10.356], [7.708, 7.838, 0.083], [3.515, 0.116, 2.696], [4.878, 7.18, 5.465], [8.173, 11.564, 1.333], [10.848, 8.671, 4.566], [8.352, 11.509, 5.153], [6.351, 3.123, 4.53], [7.666, 12.858, 8.997], [12.834, 10.198, 2.473], [5.3, 13.5, 5.89], [4.59, 10.471, 3.812], [7.666, 8.295, 3.505], [9.148, 0.916, 3.175], [8.132, 8.339, 7.062], [1.943, 6.323, 10.157], [1.549, 11.922, 9.941]], "Sb": [[11.645, 10.375, 9.679], [7.359, 1.427, 5.99], [3.998, 13.208, 0.32], [6.379, 9.24, 5.447], [6.31, 9.246, 1.729], [7.814, 5.013, 4.995], [6.629, 2.282, 11.5], [9.901, 12.057, 3.263], [10.83, 4.279, 9.96], [9.863, 9.944, 6.474], [10.276, 2.716, 13.213], [5.621, 12.685, 3.602]], "Te": [[8.404, 4.514, 11.812], [10.077, 4.558, 1.904], [10.991, 13.506, 10.935], [4.522, 3.326, 1.397], [13.099, 4.645, 7.588], [12.945, 9.35, 11.99], [12.24, 7.922, 8.273], [6.724, 1.692, 0.833], [12.522, 0.174, 1.298], [6.459, 2.964, 8.275], [1.019, 7.429, 4.311], [4.247, 7.027, 2.198], [10.074, 3.498, 5.934], [2.743, 4.394, 4.798], [4.161, 3.773, 11.683], [10.565, 1.72, 8.786], [0.589, 3.965, 1.42], [4.152, 10.368, 7.442], [2.038, 11.128, 13.395], [11.74, 13.3, 5.608], [5.998, 10.516, 11.849], [0.875, 13.042, 4.973], [10.929, 7.429, 12.114], [3.162, 7.291, 13.164]]}}, "structure_relaxed_by_dft": {"cubic_cell_side_angstrom": 13.519, "positions_angstrom": {"As": [[4.64, 8.011, 8.787], [11.038, 1.632, 3.998], [2.626, 2.17, 6.532], [12.558, 5.733, 4.219], [13.018, 9.555, 4.672], [4.864, 5.879, 7.386], [0.377, 3.633, 3.867], [9.615, 11.038, 0.1], [1.882, 5.328, 8.209], [12.354, 5.907, 1.739], [8.424, 12.974, 11.168], [1.175, 1.679, 9.5], [1.068, 11.941, 2.576], [0.156, 10.933, 8.262], [6.011, 5.854, 1.327], [1.051, 0.061, 12.655], [1.181, 8.716, 7.769], [2.376, 8.213, 9.924], [0.235, 1.911, 7.21], [8.533, 10.53, 11.441], [7.247, 5.16, 7.851], [9.787, 8.686, 0.962], [3.023, 3.188, 8.764], [2.565, 13.222, 8.718], [5.429, 6.656, 12.451], [5.633, 11.794, 9.326]], "S": [[12.012, 3.851, 11.503], [2.782, 1.528, 12.907], [4.374, 0.054, 10.063], [7.806, 8.108, 0.139], [3.548, 0.535, 2.747], [5.368, 6.71, 5.341], [7.862, 11.674, 1.376], [10.935, 8.657, 4.592], [8.305, 11.515, 5.398], [6.261, 3.023, 4.638], [7.676, 12.695, 9.017], [12.92, 10.363, 2.567], [5.275, 13.45, 6.036], [4.709, 10.776, 3.61], [7.601, 8.568, 3.391], [9.238, 0.655, 3.087], [8.209, 8.089, 6.88], [1.537, 6.151, 10.297], [1.479, 11.63, 9.948]], "Sb": [[11.728, 10.14, 9.933], [7.4, 1.37, 6.041], [4.325, 13.461, 0.468], [6.646, 9.505, 5.423], [6.136, 9.559, 1.675], [7.494, 5.114, 5.135], [6.472, 2.662, 11.561], [9.715, 11.719, 3.406], [10.66, 4.254, 9.458], [10.209, 9.397, 6.858], [10.162, 2.969, 12.864], [5.626, 13.023, 3.682]], "Te": [[8.376, 4.763, 11.583], [10.309, 4.231, 1.884], [10.999, 13.452, 10.776], [4.479, 3.823, 1.621], [13.03, 4.436, 7.507], [13.128, 9.34, 12.214], [11.591, 7.55, 8.607], [6.698, 2.33, 0.965], [13.292, 0.375, 1.448], [6.465, 2.726, 8.323], [1.027, 7.406, 4.32], [4.048, 7.325, 2.33], [10.053, 3.343, 5.821], [2.688, 4.208, 4.903], [4.36, 4.535, 11.387], [10.483, 1.55, 8.54], [0.89, 4.315, 1.375], [3.541, 9.654, 7.056], [2.413, 11.387, 13.234], [11.614, 12.944, 5.536], [5.923, 10.574, 11.705], [0.797, 12.922, 5.049], [10.871, 7.726, 12.292], [3.138, 7.773, 13.213]]}}, "run_times": ["a learned potential's quench at 0.5 K/ps in LAMMPS, 4 melts to a run, 4 runs (399 to 401 atoms): 4,748 to 5,291 s each on 4 vCPUs (AMD EPYC).", "a learned potential's quench of 6 small cells in LAMMPS (81 atoms): 152 s on 4 vCPUs (AMD EPYC).", "r²SCAN-D3 relaxation, 6 runs (81 atoms): 168 to 270 s each on 16 vCPUs (AMD EPYC, Intel Xeon).", "r²SCAN-D3 single point, 6 runs (81 atoms): 8 to 21 s each on 16 vCPUs (AMD EPYC, Intel Xeon).", "HSE06 single point, 6 runs (81 atoms): 24 to 40 s each on 16 vCPUs (AMD EPYC)."]}